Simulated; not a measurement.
{"formula": "NpP2S6", "space_group": "P4_2/m", "property": "refractive index and optical absorption", "method": {"name": "r²SCAN+rVV10 by independent particles, moved to HSE06's gap, without excitons, local fields, phonons or spin–orbit coupling", "program": "dft", "known_error": "We have no test on magnets, and in our tests on 54 other crystals with direct gaps over 1.2 eV, it missed the refractive index measured below the gap by 3% on average."}, "notes": ["Spin–orbit coupling, which is left out, splits a partly filled f shell, and may change the gap and this spectrum markedly.", "The onsets share the error of HSE06's gap. We have no test on such magnets, and in our tests on four magnetic dioxides of actinides HSE06 missed the measured gap by 0.3 eV on average.", "The remaining notes are on the crystal's structure and ground state.", "A partly filled 5f shell has several states in r²SCAN, and a calculation can end in one that is up to 0.1 eV per atom above the lowest, with another gap and another ranking of the magnetic orders.", "The ground state's moments on neptunium are the spins alone, without the orbital moments that spin–orbit coupling brings. The real moments on neptunium, and their order, may be quite different, or they may vanish.", "r²SCAN puts the filled 5f levels of neptunium too high and the empty ones too low, so the real gap may be much wider than r²SCAN's.", "r²SCAN+rVV10 can choose the wrong magnetic order, or give one to a crystal that really has none."], "caution": "Some of these results are doubtful; see the notes after them.", "values": {"refractive_index_at_long_wavelengths": 2.41, "electronic_permittivity": 5.82, "refractive_index_at_589_nm": 2.71, "refractive_index_at_589_nm_by_polarisation": {"across c": 2.6, "along c": 2.92}, "birefringence_at_long_wavelengths": 0.23, "birefringence_at_589_nm": 0.348, "abbe_number": null, "onset_of_direct_absorption_at_1_per_μm_eV": 1.97, "onset_above_band_gap_eV": 0.16, "onset_of_direct_absorption_at_10_per_μm_eV": 2.53, "direct_absorption_at_589_nm_per_μm": 2.0, "efficiency_of_an_ideal_solar_cell_0.5_μm_thick_by_direct_absorption_percent": 22.5}, "structure": {"cell": {"a": 6.828, "c": 9.735}, "sites": [["Np", "2e", 0, 0, 0.25], ["P", "4j", 0.0606, 0.3472, 0], ["S", "4j", 0.1812, 0.8282, 0], ["S", "8k", 0.2188, 0.3184, 0.1731]], "relaxed_in": "r²SCAN+rVV10", "starting_structure": "a guess, made by putting other elements into another crystal's structure, and relaxing or resizing it with learned potentials"}, "ground_state": {"method": "r²SCAN+rVV10", "program": "dft", "energy_above_hull_meV_per_atom": 10, "magnetic_order": "antiferromagnetic"}, "notes_on_the_results": {"notes": ["Every transition is moved up by 0.99 eV, which makes the least direct gap 1.81 eV, as in HSE06. That is also its band gap.", "The transition across r²SCAN+rVV10's least direct gap is weak: its Kane energy 2|p|²/m is 0.02 eV, as a mean over polarisations (0.00 across c and 0.05 along c). No transition at that point up to 3.0 eV higher has a mean Kane energy of 1 eV.", "Some polarisation reaches 1 per μm at 1.85 eV, and at 2.25 eV all of them do, a spread of 0.40 eV. By axis, it is first reached at 2.07 eV across c and 1.85 eV along c.", "Up to 9 eV, the mean ε₂, smoothed by 0.1 eV, has peaks of 2.3 at 2.9 eV, 3.2 at 3.9 eV, 7.2 at 6.9 eV and 6.5 at 8.2 eV.", "Light of 589 nm lies above the direct gap, so the index there is the real part of a complex one, which we haven't tested and which can change fast with the wavelength. The mean index rises by 0.0852 from 656 to 486 nm, for an Abbe number of 20.1, which doesn't count, since the crystal absorbs at or near those wavelengths.", "Sunlight (AM1.5G) offers 19.3 mA/cm² above the band gap of 1.81 eV, of which a film 500 nm thick on a mirror, with no reflection at its front, absorbs 16.2. With only the radiative loss of a perfect absorber with that gap, a film's efficiency would be 22.5%. That is as uncertain as the absorption near the edge.", "The shift exceeds the gap that it corrects, so the strength of the absorption near the edge is uncertain. Where that absorption is strong, the index is uncertain too, even at long wavelengths. In a magnet one shift for all transitions is crude, and those within an ion's own shell, which colour many such crystals, are missing. Its magnetic order, with its orbitals, has less symmetry than the given structure, and so adds to any difference between polarisations. Domains, or warmth, would average that part out. Local fields, which are strong in a molecule or a molecular ion, would lower the index most along its bonds, and can halve the birefringence. With Np, spin–orbit coupling could lower the edge by anything from almost nothing to about 1.2 eV, and no value from this spectrum is corrected for that. If p, d or f levels of Np form a band edge, spin–orbit coupling mixes them, which can brighten a weak or forbidden transition, though not one that parity forbids, and can shrink the spread between polarisations. r²SCAN+rVV10 misplaces the f levels of Np, so the transitions from or to them are unreliable.", "The order of its spins splits polarisations that the given structure makes alike, so the spread of the onsets is unsure, and the birefringence may owe something to that order.", "The remaining notes are on the crystal's structure and ground state.", "In its magnetic order, a distortion strains the crystal by up to 2.3% and shifts atoms by up to 0.07 Å, which is averaged out in the structure that is given."]}, "run_times": {"this_property": ["HSE06 single point with band energies, 2 runs (36 atoms, 12 k-points, bands at 6 k-points, spin-polarised): 17 to 20 min each on 32 vCPUs (Intel Xeon).", "PBEsol+U single point, 2 runs (36 atoms, 4 k-points, spin-polarised): 45 to 99 s each on 4 vCPUs (Intel Xeon).", "PBEsol+U search for the lowest filling of the orbitals (36 atoms, 4 k-points, spin-polarised, light settings): 5.8 min on 4 vCPUs (Intel Xeon).", "r²SCAN+rVV10 single point with independent-particle optics, 2 runs (36 atoms, 64 k-points, spin-polarised): 4.4 min (1 k-point for the optics, 101 empty bands) and 2.0 h (212 empty bands, k·p interpolation between the k-points) on 16 vCPUs (AMD EPYC).", "Together these used 54 vCPU-hours."]}}